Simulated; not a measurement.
{"formula": "NaNO2", "space_group": "Imm2", "property": "the electronic and static permittivities, Born charges and optical vibrations at Γ", "method": {"name": "the dielectric response, starting from the crystal as relaxed in revPBE+D3", "program": "our DFT code", "run_in": "revPBE+D3", "as_run": ["Our DFT code calculated the response to a field and the vibrations at Γ by perturbation theory in revPBE+D3, for the relaxed crystal."], "by_quantity": ["birefringence: revPBE+D3, of the electrons alone, at long wavelengths; in size", "refractive index: revPBE+D3, of the electrons alone, at long wavelengths"], "in_general": "Perturbation theory gives the electronic permittivity and, except in most magnets, the Born charges. Where it can't take the ground state's functional, another stands in. Harmonic vibrations give the ions' part. Against measurements, r²SCAN's electronic permittivity was typically 5% off (HSE06's 2%), at worst 31% high or 66% low, and the top frequency 3%. Across 120 crystals, r²SCAN's static permittivity was typically 4% off below 20, and 21% above. Our DFT code gives the electrons' response and force constants. A repeat uses VASP. Our own scripts take slopes where runs give only forces or Berry phases, impose symmetry and sum rules, find the modes, and apply Gonze and Lee's formulas."}, "notes": ["Our DFT code calculated the response to a field and the vibrations at Γ by perturbation theory in revPBE+D3, for the relaxed crystal."], "structure": {"cell": {"a": 3.561, "b": 5.488, "c": 5.598}, "sites": [["Na", "2a", 0, 0, 0], ["N", "2a", 0, 0, 0.463], ["O", "4d", 0, 0.1943, 0.5863]], "relaxed_in": "revPBE+D3", "starting_structure": "a measured one from the Crystallography Open Database"}, "values": {"electronic_permittivity": 2.19, "static_permittivity": 4.9, "refractive_index": 1.481, "birefringence": 0.298, "lowest_optical_vibration_at_Γ_in_cm⁻¹": 130, "highest_vibration_at_Γ_without_the_longitudinal_shift_in_cm⁻¹": 1313, "highest_vibration_at_Γ_with_the_longitudinal_shift_in_cm⁻¹": 1319}, "notes_on_the_results": {"notes": ["Electronic permittivity ε∞, with the ions held: 1.80 along a, 2.69 along b and 2.09 along c, with a mean of 2.19. Well below the gap and above the vibrations, the mean gives a refractive index of 1.481, and the birefringence is 0.298.", "Born charges in e, as means over directions: Na +1.12, N +0.85 (principal values −0.13, +0.15 and +2.52), O −0.99 (principal values −2.01, −0.49 and −0.45). For a shift and a field along c they are +1.09, +0.15 and −0.62.", "Static permittivity, with the ions free and the cell held: 4.40 along a, 6.54 along b and 3.82 along c, with a mean of 4.92. Of the 2.73 that the ions add to the mean, 0.79 comes from the vibration at 149 cm⁻¹ (kinetic energy 62% Na, 27% N and 10% O), 0.59 from that at 198 cm⁻¹ (58% O and 42% Na) and 0.57 from that at 204 cm⁻¹ (67% Na and 24% O). The polar vibrations' mean frequency, weighted by what each adds and taken over inverse squares, is 178 cm⁻¹.", "Optical vibrations at Γ, without the longitudinal shift, in cm⁻¹: 130, 149*, 157*, 198*, 204*, 248*, 809*, 1191*, 1313*. Those marked * are infrared-active. The lowest one's kinetic energy is 100% O, and the highest one's 53% N and 47% O. With the field that a long polar wave brings, the highest frequency in any direction is 1319 cm⁻¹, and that vibration's kinetic energy is 60% N and 40% O."]}, "run_times": {"this_calculation": ["Our DFT code, revPBE+D3 DFPT Γ-point phonons, permittivity and Born charges with their ground state (4 atoms, 256 k-points, 512-point k-mesh for the field's response in a reduced basis): 33 s on 4 vCPUs (AMD EPYC)."]}}